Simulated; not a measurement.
{"formula": "MnCO3", "space_group": "P2/c", "property": "relaxed structure and formation energy", "method": {"name": "r²SCAN+U (U = 1.7 eV on Mn)", "program": "dft", "known_error": "On oxides and halides with a U in our tests, it missed measured formation enthalpies by 0.03 eV per atom and volumes by 1% on average. Its competing phases and elements may have used any of our builds. Put on one zero, their energies agreed within 0.13 meV per atom in nine of ten, but about one magnetic run in fifty ended in another state."}, "notes": ["A learned potential took the relaxation's first steps, and DFT finished it. No distortion of lower symmetry was looked for, except any that an order of spins or orbitals brings, so the crystal may be unstable against one.", "The hull is built from a list of measured and predicted phases of these elements, in the same method. Most of those were relaxed by a learned potential and then loosely by DFT, which in a few left the potential's cell as it was.", "The energies of the metals with a U, and of O₂, F₂ and Cl₂, each have a shift that is fitted to measured formation enthalpies.", "A label such as O1 counts that element's sites, in the structure's order.", "The formation energy is relative to Mn's fitted energy, graphite and O₂'s fitted energy.", "A real form can lie above another if it is made at high pressure or temperature. DFT can also misrank two forms, as r²SCAN puts rutile above anatase, and hcp Co above bcc.", "Its gap is called direct or indirect in the zone of the magnetic cell, which is twice as large as the crystal's primitive cell and folds its bands.", "In our tests on oxides of divalent Mn or Ni, the gap in r²SCAN with a U was mostly too narrow, by up to 1.8 eV.", "r²SCAN+U can choose the wrong magnetic order, or give one to a crystal that really has none."], "values": {"formation_energy_eV_per_atom": -1.82, "energy_above_hull_meV_per_atom": 35, "band_gap_eV": 4.21, "gap_is_direct": false, "least_direct_gap_eV": 4.3, "density_g_per_cm3": 3.56, "volume_Å3_per_atom": 10.72, "magnetic_order": "antiferromagnetic", "kind_of_order_is_decided_in_this_method": true, "net_moment_μB_per_formula_unit": 0.0, "dimensions_of_bonding": 3, "is_polar": false, "nearest_neighbours_Å": {"C–O": 1.28, "Mn–O": 2.16}, "neighbours": {"Mn": "6 O (2 at 2.16, 2 at 2.20 and 2 at 2.23 Å)", "C": "3 O (2 at 1.28 and 1 at 1.29 Å)", "O1": "1 C at 1.29 Å and 2 Mn at 2.20 Å", "O2": "1 C at 1.28 Å and 2 Mn at 2.16 and 2.23 Å"}, "shortest_distances_of_other_pairs_Å": {"Mn–Mn": 3.54}, "lowest_mixture_of_other_formulas": [{"formula": "CO2", "space_group": "Pa-3", "share_of_atoms": 0.5, "formation_energy_eV_per_atom": -1.463, "structure_is_from": "the Materials Project"}, {"formula": "Mn3O4", "space_group": "I4_1/amd", "share_of_atoms": 0.467, "formation_energy_eV_per_atom": -2.061}, {"formula": "C", "share_of_atoms": 0.033}], "energy_above_that_mixture_meV_per_atom": -126}, "measured": ["Measured on MnCO3 (rhombohedral, R-3c): density 3.7 g/cm³ (single crystal).", "Measured on MnCO3 (hexagonal, R-3c): density 3.7 g/cm³ (298 K).", "Measured on MnCO3 (rhodochrosite, R-3c): formation enthalpy -894.1 kJ/mol (298.15 K).", "Measured on MnCO3 (R-3c): formation enthalpy -213.9 kcal/mol (crystalline).", "Measured on MnCO3 (R-3c): volume 10.29 Å³/atom (295 K, diffraction).", "Measured on MnCO3 (R-3c): volume 10.28 Å³/atom (diffraction)."], "structure": {"cell": {"a": 3.81, "b": 4.796, "c": 6.105, "beta": 106.09}, "sites": [["Mn", "2e", 0, 0.1864, 0.25], ["C", "2f", 0.5, 0.6859, 0.25], ["O", "2f", 0.5, 0.4174, 0.25], ["O", "4g", 0.2365, 0.1789, 0.6158]], "relaxed_in": "r²SCAN+U (U = 1.7 eV on Mn)", "before_relaxation": {"source": "a calculated one from the Materials Project", "space_group": "P-1", "cell": {"a": 3.851, "b": 4.867, "c": 6.2, "alpha": 89.54, "beta": 73.79, "gamma": 89.89}, "sites": [["Mn", "2i", 0.0081, 0.3133, 0.2498], ["C", "2i", 0.4989, 0.1878, 0.7501], ["O", "2i", 0.2337, 0.6806, 0.3844], ["O", "2i", 0.2403, 0.3261, 0.8841], ["O", "2i", 0.4918, 0.9209, 0.7512]]}}, "notes_on_the_results": {"notes": ["The crystal's relaxation began in space group P-1 with 10 atoms in the primitive cell, and ended within 0.03 Å of the higher symmetry of space group P2/c.", "Through its 6 O, Mn shares edges with 2 Mn, and corners with 2 Mn (Mn–O–Mn 120°) and 6 C. Through its 3 O, C shares corners with 6 Mn.", "The crystal lies 35 meV per atom above another structure of this formula, a measured one (COD 2101387) in space group R-3c. That structure has a formation energy of −1.855 eV per atom and 10.3 Å³ per atom, and is listed with 10 atoms in its primitive cell. On its own mesh of k-points, that structure's gap is 4.4 eV in r²SCAN+U (a full calculation may find another magnetic order, and a gap that differs by about 1 eV).", "The relaxed crystal is itself among the listed phases, one from the Materials Project, and the Materials Project or the COD lists a sample in that entry's space group, which needn't be the relaxed crystal's.", "Occupations of the d shells' natural orbitals, out of 1 for each spin, with U = 1.7 eV on Mn: Mn, majority 1.00 × 2, 0.99 × 3 and minority 0.08, 0.07, 0.03, 0.02 × 2."]}, "run_times": {"relaxation_and_ground_state": ["r²SCAN+U single point, 12 runs (spin-polarised): from 6 s (10 atoms, 96 k-points, light settings) to 12 s (20 atoms, 48 k-points, light settings) on 4 vCPUs (AMD EPYC), summing to 1.9 min.", "r²SCAN+U single point, 5 runs (spin-polarised): from 6 s (20 atoms, 48 k-points, light settings) to 8 s (10 atoms, 320 k-points) on 16 vCPUs (AMD EPYC), summing to 32 s.", "r²SCAN+U relaxation, 3 runs (spin-polarised): from 12 s (10 atoms, 90 k-points, 8 steps) to 18 s (20 atoms, 48 k-points, 8 steps) on 16 vCPUs (AMD EPYC), summing to 47 s.", "r²SCAN+U single point with band energies, 3 runs (20 atoms, 160 k-points, spin-polarised): from 16 s (bands at 45 k-points) to 26 s (bands at 187 k-points) on 16 vCPUs (AMD EPYC), summing to 59 s.", "Together these used 44 vCPU-minutes."]}}